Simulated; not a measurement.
{"material": "amorphous SiO₂/largely crystalline HfO₂ with an oxide layer of 50% Sr and 50% Ta", "family": "dipole layers between amorphous silica and largely crystalline hafnia", "design": {"dopant": "Ta", "codopant": "Sr", "share": 50}, "added_cations_1e14_per_cm2": {"Sr": 3.63, "Ta": 3.63}, "method": "Learned potentials made this structure. NEP89 quenched the two films, and PET-MAD relaxed them, and then, with every mass set to 25 u, melted the middle of the stack at 5000 K, held it at 3200 K for 4.5 ps, cooled it to 1400 K in 9 ps and then to 100 K, and relaxed it. r²SCAN at 500 eV (PAW, Γ point, dipole correction) then relaxed it for up to 12 steps, towards 0.12 eV/Å. Atoms tagged 0 stayed where the potentials put them, and those tagged 2 moved as one body. The undoped stacks' and crystalline oxides' values were calculated beforehand in the DFT code, with the same PAW files. A threshold shift is the vacuum step of a blank, which is the same stack with a layer of HfO₂, less this stack's.", "check_against_measurements": "This method missed its check: for six elements, differences between mean shifts were 0.32 V off, where 0.25 was allowed and predicting no change gives 0.44. That supports a large change's direction, and not its size. The other quantities are unchecked. Measured with Sr alone, in other stacks: the most negative of five caps of unknown dose (Kirsch et al., Applied Physics Letters, 2008), whose shifts were 0.25 to 0.6 V in size (Sivasubramani et al., VLSI Symposium 2007).", "limits": "There is no silicon channel, gate metal or fixed charge, and the layer was put at the interface by hand. The potentials have no explicit long-range electrostatics. PET-MAD's energies favour large dipoles more than r²SCAN's do, so it probably exaggerates differences between layers. The slab's free faces can set its gap. The melt's height is fixed by an assumed volume for each oxide, which the added thickness mostly repeats.", "note": "This is one small glass. Its step scatters from glass to glass by 0.6 to 1.2 V, depending on the layer, so only the mean of many is a prediction. A state's shares are as the DFT code divides it among the atoms, and another division would give other shares.", "zero_of_the_shifts": "The blank only adds HfO₂ to HfO₂, which should shift nothing, yet its vacuum step lies 0.26 ± 0.05 V from that of the stack with no layer, for an unknown cause. So the zero of these shifts is unsure by about that much, and those from the blank were mostly more negative than the measured ones.", "threshold_shift_of_all_cells_V": {"mean": -0.627, "standard_error": 0.074, "cells": 128, "mean_from_the_stack_with_no_layer": -0.362}, "r2SCAN": {"vacuum_step_hafnia_less_silica_eV": -0.007, "slab_gap_eV": 3.317, "highest_filled_state_shares": {"Si": 0.0, "O": 0.95, "Hf": 0.05, "Sr": 0.0, "Ta": 0.0}, "lowest_empty_state_shares": {"Si": 0.01, "O": 0.34, "Hf": 0.09, "Sr": 0.01, "Ta": 0.54}, "threshold_shift_V": -1.501, "largest_force_left_eV_per_angstrom": 0.062, "dopants": {"Sr": {"effective_coordination_number": 4.32, "oxygen_bond_angstrom": 2.49, "share_of_its_oxygens_on_Si": 0.58, "share_of_its_oxygens_on_Hf": 0.47}, "Ta": {"effective_coordination_number": 5.51, "oxygen_bond_angstrom": 1.967, "share_of_its_oxygens_on_Si": 0.29, "share_of_its_oxygens_on_Hf": 0.71}}, "Si_O_Si_bridges": 42, "oxygens_on_one_Si": 13, "O_O_bonds": 0}, "structure_from_the_learned_potentials": {"cell_angstrom": [10.5, 10.5, 30.0], "elements": "Si O O O O O O Si O Si O O Si O Si Si O O O O O O O Si O Si Si Si O Si O O Si O Si O O O Si Si O O O O O O Si Si O O O O O O Si Si O O O O O Si Si O O O O Si O Si O Si O Hf Hf O Hf Hf Hf O O Hf Hf O O Hf Hf O Hf O O O O O O O Hf O Hf Hf O O O Hf O O O O O O Hf O O Hf O O O Hf O O O Hf O O O Hf O Hf O O O O O O O Hf Hf O Hf Hf O O O O Sr Sr O Ta Ta Sr O O O O O O Sr O O Ta O O O Ta O O", "tags": "0001010101010001011001101010100111000001011010011110001100101100101111101222212122212212112121222111122122112211111112222221122111212121122121111111111111111111111111", "positions_angstrom": [[4.192, 7.309, 6.566], [10.113, 2.678, 7.242], [5.676, 0.878, 5.444], [3.478, 5.071, 12.333], [7.445, 2.252, 6.95], [4.273, 7.65, 12.443], [2.158, 2.069, 6.721], [4.659, 9.138, 11.716], [2.629, 6.923, 6.339], [3.854, 1.883, 14.968], [1.363, 6.406, 8.667], [2.099, 7.041, 11.092], [7.486, 5.762, 8.9], [6.693, 7.176, 8.787], [5.198, 10.013, 6.263], [9.445, 1.417, 10.632], [8.448, 8.192, 6.7], [7.744, 5.265, 10.406], [8.408, 7.789, 11.266], [10.499, 6.681, 6.299], [5.989, 3.708, 5.576], [1.156, 4.153, 13.09], [0.137, 8.414, 10.036], [3.377, 1.341, 7.516], [4.643, 0.846, 13.995], [1.363, 6.176, 7.039], [0.587, 1.857, 17.814], [5.959, 2.256, 6.326], [3.418, 10.076, 11.734], [1.162, 3.162, 7.402], [6.44, 9.789, 7.284], [0.572, 6.582, 14.294], [0.762, 6.87, 10.089], [9.31, 10.317, 11.235], [8.837, 1.728, 7.547], [5.156, 6.067, 6.207], [8.263, 9.516, 9.103], [6.666, 4.734, 7.946], [5.213, 7.354, 9.404], [0.054, 5.107, 13.841], [4.788, 8.552, 5.66], [2.606, 2.721, 11.346], [4.556, 6.166, 10.28], [4.737, 2.256, 7.426], [9.128, 2.338, 11.868], [1.644, 3.34, 8.958], [6.424, 5.077, 6.352], [6.122, 0.276, 13.84], [0.143, 0.933, 16.531], [9.028, 9.701, 18.786], [3.455, 3.093, 13.916], [8.926, 6.031, 8.217], [8.643, 1.626, 9.154], [3.774, 10.405, 6.932], [2.649, 3.705, 12.654], [8.572, 6.098, 11.594], [4.245, 7.67, 8.164], [7.83, 5.786, 5.852], [5.274, 8.704, 10.291], [1.404, 4.589, 6.716], [10.123, 4.208, 15.156], [9.091, 8.957, 10.364], [8.938, 6.659, 6.706], [8.978, 0.225, 6.934], [2.532, 1.176, 15.505], [2.813, 1.052, 9.014], [10.155, 6.014, 10.845], [1.959, 2.097, 9.97], [0.594, 1.322, 10.359], [3.578, 6.454, 11.546], [7.094, 6.204, 12.612], [8.029, 9.513, 7.492], [6.758, 0.174, 17.043], [9.465, 1.517, 24.129], [4.218, 9.35, 23.028], [0.719, 7.911, 24.553], [5.966, 1.515, 24.13], [9.744, 0.329, 20.457], [9.465, 6.766, 24.128], [4.128, 9.498, 20.915], [2.467, 8.234, 22.736], [7.715, 9.353, 23.031], [2.467, 6.763, 24.125], [2.58, 6.876, 19.795], [0.713, 5.471, 24.495], [0.716, 4.1, 23.027], [6.588, 6.032, 17.235], [7.711, 5.473, 24.502], [2.462, 0.337, 20.306], [0.66, 9.374, 20.68], [7.717, 2.665, 24.555], [2.551, 9.258, 18.769], [5.967, 2.986, 22.74], [9.608, 7.266, 19.943], [7.718, 7.915, 24.556], [4.216, 7.912, 24.554], [7.715, 4.103, 23.03], [9.205, 5.195, 12.917], [6.011, 5.156, 20.384], [5.77, 0.483, 20.315], [8.817, 8.056, 14.019], [2.466, 2.983, 22.734], [4.214, 2.662, 24.554], [2.051, 10.069, 16.668], [7.712, 0.224, 24.504], [9.454, 0.264, 22.544], [5.732, 9.446, 18.894], [5.688, 4.477, 18.372], [0.719, 2.662, 24.553], [2.462, 0.259, 22.543], [4.181, 8.016, 19.468], [9.054, 9.681, 15.872], [0.688, 8.483, 17.168], [6.423, 2.786, 17.334], [6.693, 1.785, 19.141], [7.548, 6.112, 19.082], [0.488, 4.352, 20.84], [0.717, 9.35, 23.027], [9.465, 8.238, 22.74], [5.962, 0.263, 22.544], [0.713, 0.221, 24.497], [4.216, 4.101, 23.027], [2.463, 5.509, 22.542], [7.679, 9.718, 20.892], [6.969, 4.432, 16.115], [5.967, 6.763, 24.129], [5.96, 5.512, 22.542], [9.373, 5.237, 20.302], [0.844, 1.436, 20.706], [4.373, 4.284, 20.916], [4.217, 0.22, 24.499], [1.088, 9.256, 14.806], [5.967, 8.236, 22.74], [4.062, 1.466, 20.134], [9.454, 5.513, 22.543], [6.917, 7.825, 13.718], [7.681, 8.144, 19.472], [9.466, 2.988, 22.74], [2.466, 1.514, 24.127], [0.961, 7.821, 19.115], [4.216, 5.47, 24.498], [9.413, 6.535, 16.415], [7.727, 4.25, 20.938], [5.781, 7.182, 20.346], [9.614, 1.669, 14.258], [2.459, 4.298, 19.598], [8.241, 2.13, 16.54], [5.778, 8.994, 16.754], [10.172, 8.071, 15.399], [7.074, 3.942, 13.702], [0.825, 5.917, 18.174], [4.882, 2.403, 16.119], [0.979, 3.375, 17.501], [3.994, 9.522, 16.479], [6.026, 9.616, 12.568], [6.189, 7.166, 15.434], [1.348, 9.342, 12.271], [7.228, 1.393, 13.786], [7.389, 8.042, 17.489], [8.657, 0.381, 17.238], [1.906, 1.039, 18.287], [9.733, 1.562, 18.714], [6.354, 9.556, 14.908], [10.205, 4.898, 17.09], [4.92, 7.276, 17.663], [9.092, 4.319, 18.388]]}, "structure_after_r2SCAN": {"cell_angstrom": [10.5, 10.5, 30.0], "elements": "Si O O O O O O Si O Si O O Si O Si Si O O O O O O O Si O Si Si Si O Si O O Si O Si O O O Si Si O O O O O O Si Si O O O O O O Si Si O O O O O Si Si O O O O Si O Si O Si O Hf Hf O Hf Hf Hf O O Hf Hf O O Hf Hf O Hf O O O O O O O Hf O Hf Hf O O O Hf O O O O O O Hf O O Hf O O O Hf O O O Hf O O O Hf O Hf O O O O O O O Hf Hf O Hf Hf O O O O Sr Sr O Ta Ta Sr O O O O O O Sr O O Ta O O O Ta O O", "tags": "0001010101010001011001101010100111000001011010011110001100101100101111101222212122212212112121222111122122112211111112222221122111212121122121111111111111111111111111", "positions_angstrom": [[4.192, 7.309, 6.566], [10.113, 2.678, 7.242], [5.676, 0.878, 5.444], [3.436, 5.108, 12.334], [7.445, 2.252, 6.95], [4.246, 7.727, 12.379], [2.158, 2.069, 6.721], [4.54, 9.22, 11.569], [2.629, 6.923, 6.339], [3.589, 1.857, 14.862], [1.363, 6.406, 8.667], [2.07, 7.049, 11.079], [7.486, 5.762, 8.9], [6.693, 7.176, 8.787], [5.198, 10.013, 6.263], [9.437, 1.419, 10.613], [8.448, 8.192, 6.7], [7.732, 5.205, 10.367], [8.343, 7.787, 11.164], [10.499, 6.681, 6.299], [5.989, 3.708, 5.576], [1.021, 4.233, 12.903], [0.123, 8.422, 10.016], [3.377, 1.341, 7.516], [4.407, 0.923, 13.802], [1.363, 6.176, 7.039], [0.231, 1.813, 17.601], [5.959, 2.256, 6.326], [3.262, 10.092, 11.535], [1.162, 3.162, 7.402], [6.44, 9.789, 7.284], [0.362, 6.543, 14.19], [0.733, 6.873, 10.084], [9.311, 10.319, 11.231], [8.837, 1.728, 7.547], [5.156, 6.067, 6.207], [8.263, 9.516, 9.103], [6.666, 4.734, 7.946], [5.213, 7.354, 9.404], [-0.123, 5.071, 13.712], [4.788, 8.552, 5.66], [2.595, 2.752, 11.327], [4.546, 6.177, 10.283], [4.737, 2.256, 7.426], [9.072, 2.359, 11.81], [1.644, 3.34, 8.958], [6.424, 5.077, 6.352], [5.89, 0.344, 13.677], [-0.159, 0.864, 16.32], [8.696, 9.632, 18.544], [3.222, 3.162, 13.926], [8.926, 6.031, 8.217], [8.643, 1.626, 9.154], [3.774, 10.405, 6.932], [2.535, 3.769, 12.612], [8.472, 6.124, 11.542], [4.245, 7.67, 8.164], [7.83, 5.786, 5.852], [5.234, 8.739, 10.208], [1.404, 4.589, 6.716], [9.912, 4.11, 14.959], [9.085, 8.962, 10.352], [8.938, 6.659, 6.706], [8.978, 0.225, 6.934], [2.24, 1.112, 15.278], [2.813, 1.052, 9.014], [10.112, 6.038, 10.836], [1.955, 2.095, 9.969], [0.583, 1.327, 10.35], [3.546, 6.482, 11.53], [6.913, 6.238, 12.429], [8.029, 9.513, 7.492], [6.445, 0.129, 16.842], [9.023, 1.478, 23.835], [3.775, 9.311, 22.734], [0.276, 7.872, 24.259], [5.524, 1.476, 23.836], [9.334, 0.318, 20.199], [9.023, 6.727, 23.834], [3.705, 9.427, 20.619], [2.025, 8.194, 22.442], [7.273, 9.314, 22.738], [2.025, 6.724, 23.831], [2.142, 6.803, 19.413], [0.271, 5.431, 24.201], [0.274, 4.06, 22.733], [6.242, 6.008, 16.965], [7.269, 5.434, 24.208], [2.072, 0.303, 20.054], [0.258, 9.35, 20.42], [7.275, 2.626, 24.262], [2.129, 9.226, 18.497], [5.524, 2.946, 22.446], [9.154, 7.288, 19.826], [7.275, 7.875, 24.262], [3.774, 7.872, 24.26], [7.273, 4.064, 22.736], [9.017, 5.193, 12.824], [5.603, 5.131, 20.105], [5.367, 0.434, 20.036], [8.523, 8.011, 13.815], [2.024, 2.944, 22.441], [3.772, 2.623, 24.26], [1.701, 10.01, 16.457], [7.269, 0.184, 24.21], [9.012, 0.224, 22.251], [5.234, 9.442, 18.559], [5.36, 4.462, 18.087], [0.277, 2.622, 24.259], [2.02, 0.22, 22.249], [3.76, 7.966, 19.15], [8.744, 9.602, 15.664], [0.312, 8.348, 16.968], [6.194, 2.792, 17.14], [6.36, 1.739, 18.922], [7.204, 6.088, 18.82], [0.016, 4.251, 20.577], [0.275, 9.31, 22.734], [9.023, 8.198, 22.446], [5.519, 0.223, 22.25], [0.271, 0.181, 24.203], [3.774, 4.061, 22.733], [2.021, 5.47, 22.249], [7.222, 9.696, 20.594], [6.649, 4.419, 15.816], [5.524, 6.724, 23.835], [5.518, 5.473, 22.248], [8.967, 5.213, 19.99], [0.438, 1.398, 20.431], [3.965, 4.256, 20.611], [3.775, 0.181, 24.206], [0.777, 9.21, 14.647], [5.525, 8.197, 22.447], [3.67, 1.425, 19.906], [9.012, 5.474, 22.249], [6.603, 7.846, 13.512], [7.309, 8.104, 19.23], [9.024, 2.948, 22.446], [2.024, 1.474, 23.833], [0.497, 7.796, 18.926], [3.774, 5.43, 24.204], [8.996, 6.43, 16.13], [7.313, 4.223, 20.644], [5.377, 7.163, 20.023], [9.398, 1.609, 14.118], [2.009, 4.24, 19.404], [7.955, 2.065, 16.256], [5.408, 8.965, 16.515], [9.844, 7.99, 15.21], [6.845, 3.936, 13.435], [0.01, 5.792, 18.221], [4.595, 2.296, 16.049], [0.544, 3.36, 17.326], [3.619, 9.449, 16.18], [5.881, 9.764, 12.369], [5.849, 7.178, 15.185], [1.246, 9.369, 12.257], [7.007, 1.443, 13.603], [7.014, 8.013, 17.253], [8.317, 0.317, 17.0], [1.579, 1.049, 18.052], [9.353, 1.514, 18.453], [6.05, 9.582, 14.704], [9.666, 4.764, 16.889], [4.55, 7.218, 17.371], [8.437, 4.105, 18.029]]}, "run_times": ["melt and quench of 2 cells with the learned potential PET-MAD, 64 runs (166 atoms): 3,141 to 6,192 s each on 4 vCPUs (AMD EPYC).", "r²SCAN relaxation, 128 runs (166 atoms): 117 to 1,399 s each on 16 vCPUs (AMD EPYC, Intel Xeon).", "HSE06 single point, 4 runs (166 atoms): 472 to 750 s each on 16 vCPUs (AMD EPYC, Intel Xeon)."]}